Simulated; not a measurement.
{"formula": "Sb4SiTe7", "space_group": "P-3m1", "property": "band gap under pressure", "method": {"name": "r²SCAN+rVV10, from cells of slightly less and more volume with the shape and atoms relaxed, at 0 K", "program": "dft", "known_error": "In our tests of r²SCAN on nine mostly stiff crystals without moments, the gap's dE/d ln V was on average 1.0 eV from the measured one and its dE/dP 7 meV per GPa, though a soft crystal's error per GPa can be many times that."}, "notes": ["Its molecules, chains or layers are only weakly bound to one another, so the modulus, and any slope per GPa, is rough.", "The remaining notes are on the crystal's structure and ground state.", "Without spin–orbit coupling, a narrow gap in r²SCAN+rVV10 of a compound of Sb, Te, Hg or Tl can be too wide as well as too narrow.", "With spin–orbit coupling a gap in r²SCAN+rVV10 is usually too narrow, so it needn't be nearer the real one than the gap without."], "caution": "Some of these results are doubtful; see the notes after them.", "structure": {"cell": {"a": 4.247, "c": 24.018}, "sites": [["Sb", "2d", "1/3", "2/3", 0.1505], ["Sb", "2d", "1/3", "2/3", 0.417], ["Si", "1a", 0, 0, 0], ["Te", "1b", 0, 0, 0.5], ["Te", "2c", 0, 0, 0.222], ["Te", "2d", "1/3", "2/3", 0.6544], ["Te", "2d", "1/3", "2/3", 0.9339]], "relaxed_in": "r²SCAN+rVV10", "starting_structure": "a calculated one from the Alexandria database"}, "values": {"gap_slope_with_pressure_meV_per_GPa": -223, "gap_slope_with_log_volume_eV": 6.83, "least_direct_gap_slope_with_log_volume_eV": 6.83, "hydrostatic_bulk_modulus_GPa": 30.6}, "ground_state": {"method": "r²SCAN+rVV10", "program": "dft", "energy_above_hull_meV_per_atom": 62, "band_gap_eV": 0.24, "band_gap_with_spin_orbit_eV": 0.0, "magnetic_order": "none"}, "notes_on_the_results": {"notes": ["With 1% less and more volume (steps of 0.01 in ln V), and the shape and atoms relaxed, the pressure changes by +0.33 and −0.29 GPa, which is a bulk modulus of 30.6 GPa. Each 1% of volume changes a by 0.19% and c by 0.63%.", "The r²SCAN+rVV10 gap changes by −68 meV when squeezed and by +68 meV when stretched, so dE/d ln V is 6.83 eV and dE/dP is −223.1 meV per GPa.", "The gap stays direct, so the least direct gap has nearly the same slope.", "Spin–orbit coupling closes the gap in r²SCAN+rVV10, so these values, which leave it out, may be far off."]}, "run_times": {"this_property": ["r²SCAN+rVV10 relaxation in a fixed cell, 7 runs (12 atoms, 144 k-points): from 7 s (1 step) to 19 s (5 steps) on 16 vCPUs (AMD EPYC), summing to 73 s.", "r²SCAN+rVV10 single point with band energies, 3 runs (12 atoms, 144 k-points): from 9 s (bands at 71 k-points) to 16 s (bands at 72 k-points) on 16 vCPUs (AMD EPYC), summing to 35 s.", "Together these used 29 vCPU-minutes."]}}